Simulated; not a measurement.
{"material": "P6₃/mmc CrSb(0001) on R-3m Bi₄Se₃(0001)", "family": "joints between two conductors", "design": {"substrate": "Bi4Se3", "film": "CrSb", "fit": 1}, "method": "One abrupt interface between two stoichiometric slabs in vacuum, at 0 K, with the film strained to the substrate. Indices are on the axes of each space group's standard setting. Each crystal was relaxed beforehand in r²SCAN+rVV10 in VASP. The learned potential PET-MAD ranked its faces and endings, and with D3 chose the arrangement, and but for magnetic metals and some other magnets set the film's thinning and inner displacements and each slab's far face, which DFT holds as they are. r²SCAN+rVV10 in our DFT code (PAW, 480 eV, dipole correction) relaxed up to 6 Å on each side of the interface, and the same atoms of each slab alone, for up to three pairs of endings. The values are those of the pair with the highest work of separation less the cost of its two cuts, which is the potential's less what the bare slabs gain in DFT.", "check_against_measurements": {"summary": "The works were compared with published values for 30 pairs. The 6 pairs of solid elements, whose values rest on estimated surface energies, were 0.27 J/m² off (root mean square), but the 24 of a metal on a carbide, nitride or boride, mostly measured as liquid drops and then raised by 28% (the median by which the solid metals' calculated surface energies exceed their liquids' measured surface tensions), were 1.3 J/m² too high on average, and their differences hardly beat predicting none (1.15 against 1.26 J/m²). The work functions of 41 faces, nearly all of elements, were 0.31 eV off, and 0.11 eV too low on average. Works between other compounds, and the distance, are unchecked. About a fifth of the library was added after this comparison: most of its magnets, ordered alloys and semimetals, every crystal of over 24 atoms, and those with Pr, Nd or a noble gas.", "properties": {"work of separation": {"bar": "missed, with an error in a change of 1.18 J/m², against a bar of 0.45 and 1.44 for predicting no change", "least_change_taken_as_resolved": "1.45 J/m²"}, "contact potential": {"bar": "missed, with an error in a change of 0.41 eV, against a bar of 0.30 and 0.82 for predicting no change", "least_change_taken_as_resolved": "0.45 eV"}}}, "warnings": ["r²SCAN often makes a magnetic metal's moments too large, as it may CrSb's.", "Nothing tests how far the two crystals would react in time, or whether this interface could be grown. Other faces, endings or oxygen contents can give very different values."], "caution": "Some of these results are doubtful; see the notes after them.", "substrate": {"formula": "Bi4Se3", "space_group": "R-3m", "lattice_lengths_A": [4.275, 4.275, 40.73], "face": "(0001)", "cells_in_the_ending": 1, "outer_planes_before_relaxing": "Se, Bi at 1.5 Å", "on_the_relaxed_bare_face": "each element's outermost atom lies at a depth of 0.0 Å for Se and 1.5 Å for Bi", "bare_work_function_eV": 5.0}, "film": {"formula": "CrSb", "space_group": "P6_3/mmc", "lattice_lengths_A": [4.161, 4.161, 5.501], "face": "(0001)", "cells_in_the_ending": 1, "outer_planes_before_relaxing": "Cr, Sb at 1.4 Å, Cr at 2.8 Å", "on_the_relaxed_bare_face": "each element's outermost atom lies at a depth of 0.0 Å for Cr and 1.2 Å for Sb", "space_group_note": "The group is that without the spins. The cell was relaxed in a magnetic order of lower symmetry.", "note": "The lattice lengths are the unstrained crystal's, and the bare levels the strained film's.", "bare_work_function_eV": 3.28}, "fit": "1 cell of CrSb(0001) on 1 of Bi₄Se₃(0001), with [2-1-10] along [1-210], in 15.8 Å² and 17 atoms; the film is strained by +2.7% and +2.7% in the plane and −3.0% along its normal", "values": {"work_of_separation_J_per_m2": 1.41, "shortest_distance_across_A": 2.63, "contact_potential_eV": -1.72}, "standard_errors": {}, "definitions": {"work_of_separation_J_per_m2": "The energy to part the interface into two relaxed slabs, with the film still strained.", "shortest_distance_across_A": "The shortest distance between an atom of the substrate and one of the film.", "contact_potential_eV": "The film's work function less the substrate's, on the bare faces that join."}, "search": ["the learned potential PET-MAD, with D3's dispersion, relaxed 64 placings of 4 pairs of endings, and has a work of separation of 2.75 J/m² for this one", "Bi₄Se₃ ends, before relaxing and in one cell of its face, in Se, Bi at 1.5 Å", "CrSb ends, before relaxing and in one cell of its face, in Cr, Sb at 1.4 Å, Cr at 2.8 Å", "the potential has no spin, and was given V in place of Cr", "in the search, magnetic CrSb kept its bulk's structure throughout"], "other_endings": ["in the same DFT with Bi₄Se₃ ending in Bi, Bi at 1.7 Å, which ranks 0.07 J/m² behind: contact potential −1.16 eV and work of separation 1.34 J/m², with a bare work function of 4.44 eV for Bi₄Se₃ and Cr–Bi nearest across (its joined cell's furthest atom, of Bi, moved 0.19 Å)"], "bonding": "shortest distance across 2.63 Å (Cr–Se, the film's atom first); contacts within 1.17 times their covalent radii and 0.7 Å of both atoms' shortest: Cr–Se 19.0 per nm² at 2.63–2.75 Å", "magnetism": ["bulk CrSb is antiferromagnetic, with 3.4 µB on Cr, which came lowest from 6 collinear starts in VASP's r²SCAN before it was relaxed, by 107 meV for each magnetic atom; longer and non-collinear orders weren't tried, and the real crystal's may differ", "in our DFT code's spheres, which differ from VASP's, its magnetic atoms nearest the interface have 3.4 µB on Cr, against 3.8 µB on Cr at the bare face; inside the slab they have 3.2 µB on Cr", "CrSb's cells are counted as magnetic ones, and its slab's moments needn't cancel", "with spins started as in the bulk, the joined cell has 2.6 µB, and its parts 4.0"], "moments_of_the_structures_atoms_bohr_magnetons": [0.0, -0.0, 0.0, 0.0, -0.0, -0.03, -0.09, -0.32, 3.2, 0.03, -3.26, -0.03, 3.21, -0.0, -3.29, -0.03, 3.37], "structure": {"cell_A": [[4.275, 0.0, 0.0], [-2.137, 3.702, 0.0], [0.0, 0.0, 38.4]], "symbols": "Bi Bi Se Bi Se Bi Se Sb Cr Sb Cr Sb Cr Sb Cr Sb Cr", "substrate_atoms": 7, "positions_from_the_learned_potential_A": [[2.14, 1.23, 6.96], [0.0, 0.0, 8.71], [0.0, 2.47, 11.3], [2.14, 1.23, 12.81], [2.14, 3.66, 14.59], [0.01, 3.07, 16.56], [2.13, 2.72, 18.58], [-0.01, 1.52, 31.44], [2.13, 0.29, 30.11], [2.13, 2.76, 28.77], [2.13, 0.29, 27.44], [-0.01, 1.52, 26.1], [2.13, 0.29, 24.77], [2.13, 2.76, 23.44], [2.13, 0.29, 22.1], [-0.01, 1.52, 20.77], [2.13, 0.29, 19.44]], "relaxed_positions_A": [[2.14, 1.23, 6.96], [0.0, 0.0, 8.71], [0.0, 2.47, 11.3], [2.14, 1.23, 12.81], [2.15, 3.63, 14.64], [0.05, 3.5, 16.64], [2.14, 3.41, 18.82], [0.01, 2.21, 32.05], [2.15, 0.98, 30.72], [2.15, 3.45, 29.38], [2.15, 0.98, 28.05], [0.01, 2.21, 26.71], [2.15, 0.98, 25.38], [2.15, 3.45, 24.02], [2.15, 0.99, 22.68], [0.01, 2.23, 21.35], [2.15, 1.02, 19.93]], "largest_force_eV_per_A": 0.056}, "notes_on_the_results": {"warnings": ["Bi₄Se₃ has few states at its Fermi level, which its faces, strain or doping can therefore move, and it's calculated without spin–orbit coupling.", "The joined cell has rearranged, moving an atom of Se in Bi₄Se₃ by 2.3 Å, and another search could end elsewhere.", "In the joined cell, through much of the slab of Bi₄Se₃, some distances between neighbours have changed by about 1.0 Å beyond any strain, so it may no longer have the structure that is named."]}, "run_times": ["structure search with the learned potential PET-MAD and D3 (17 atoms): 87 s on 16 vCPUs (AMD EPYC).", "r²SCAN+rVV10 relaxation of a slab in our DFT code, 5 runs (7 to 17 atoms): 14 to 236 s each on 16 vCPUs (AMD EPYC, Intel Xeon).", "r²SCAN+rVV10 single point of a slab in our DFT code, 5 runs (7 to 17 atoms): 24 to 335 s each on 16 vCPUs (AMD EPYC, Intel Xeon)."]}